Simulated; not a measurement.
{"formula": "Nb2W6Mo3", "space_group": "C2/m", "property": "plasma frequency and Fermi velocity", "method": {"name": "r²SCAN", "program": "The DFT code and BoltzTraP2 26.3.1", "known_error": "In our tests on 28 metals, its plasma frequencies missed the measured ones by 13% in the median and were mostly too high, most of all in the magnets Fe and FeSn, at 1.7 and 2.6 times the measured."}, "notes": ["BoltzTraP2 interpolated the bands from 13616 irreducible k-points. The sums over the Fermi surface are at 300 K, without spin–orbit coupling. The plasma frequency is Drude's, unscreened. All electrons are taken to have one mean free path λ, which isn't calculated. Correlations that make electrons heavier are left out."], "values": {"plasma_frequency_eV": 6.4, "rms_fermi_velocity_1e5_m_per_s": 7.64, "resistivity_times_mean_free_path_1e-16_ohm_m2": 9.7, "lowest_plasma_frequency_eV": 5.85, "highest_plasma_frequency_eV": 6.86, "resistivity_times_mean_free_path_along_best_axis_1e-16_ohm_m2": 8.22, "resistivity_times_mean_free_path_along_worst_axis_1e-16_ohm_m2": 12.0}, "structure": {"cell": {"a": 28.728, "b": 4.496, "c": 2.756, "beta": 93.75}, "sites": [["Nb", "4i", 0.4533, 0, 0.6453], ["W", "4i", 0.0932, 0, 0.7257], ["W", "4i", 0.2725, 0, 0.1851], ["W", "4i", 0.362, 0, 0.913], ["Mo", "2a", 0, 0, 0], ["Mo", "4i", 0.183, 0, 0.4546]], "relaxed_in": "r²SCAN", "starting_structure": "a calculated one from the Alexandria database"}, "ground_state": {"method": "r²SCAN", "program": "dft", "energy_above_hull_meV_per_atom": 35, "magnetic_order": "none"}, "notes_on_the_results": {"notes": ["The plasma frequency is 6.86 eV at 3° from c, 6.46 along b and 5.85 at 3° from the normal to the bc plane, with a root mean square of 6.40. On their own k-mesh, these sums have 0.43 states per eV and atom at the Fermi level.", "The resistivity times λ is 8.22 × 10⁻¹⁶ Ω m² along c, 9.56 along b and 12.0 normal to the bc plane, with a harmonic mean of 9.70."]}, "run_times": {"this_property": ["r²SCAN single point with band energies, 29 runs (11 atoms, 240 k-points): from 12 s (bands at 124 k-points) to 60 s (bands at 1,135 k-points) on 16 vCPUs, summing to 15 min.", "BoltzTraP2, band interpolation and Boltzmann transport, 4 runs (11 atoms, 9 bands): from 8 s (124 irreducible k-points) to 50 s (2,463 irreducible k-points) on 4 vCPUs (AMD EPYC), summing to 88 s.", "BoltzTraP2, band interpolation and Boltzmann transport, 2 runs (11 atoms, 10 bands): 1.9 min (6,656 irreducible k-points) and 10 min (13,616 irreducible k-points) on 32 vCPUs.", "Together these used 11 vCPU-hours."]}}